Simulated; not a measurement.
{"formula": "SrIrGa4", "space_group": "Cmcm", "property": "optical response and colour of a metal", "method": {"name": "r²SCAN", "program": "dft", "known_error": "In our tests on 21 metals, its reflectance near 633 nm missed the measured one by 4 percentage points in the median, but by 19 to 28 in copper, TiN and AuAl₂, and in an earlier test by 38 in VN."}, "notes": ["The spectrum is that of independent particles, without local fields or spin–orbit coupling. The free electrons' damping isn't calculated, but taken as 0.1 eV. The transitions between bands are smeared by 0.1 eV, and their lifetimes, which would smooth peaks and dips, are left out.", "A reflectance is a flat surface's at normal incidence, and the colour is that of its mirror reflection in daylight. They and ε are means over polarisations. The film is free-standing and has that mean ε, and the sunlight is AM1.5G. The sphere is far smaller than the wavelength, and a value for a range is a mean over photon energy.", "The lowest plasmon is taken as the first energy at which ε₁ rises through zero with an ε₂ under 2, or under 5 if that zero is sharp. The strongest peak of energy loss can lie far higher. Over 8 eV ε₁ often grazes zero, so the plasmon can be many eV wide, and another zero could have counted. Its energy hasn't been tested against measurement."], "structure": {"cell": {"a": 4.269, "b": 16.241, "c": 6.748}, "sites": [["Sr", "4c", 0, 0.3796, 0.25], ["Ir", "4c", 0, 0.7207, 0.25], ["Ga", "4a", 0, 0, 0], ["Ga", "4c", 0, 0.5695, 0.25], ["Ga", "8f", 0, 0.1874, 0.0523]], "relaxed_in": "r²SCAN", "starting_structure": "a calculated one from the Alexandria database"}, "values": {"unscreened_plasma_energy_of_free_electrons_eV": 4.5, "least_unscreened_plasma_energy_over_polarisations_eV": 3.67, "polarisation_of_plasmon_and_onset": "along a", "lowest_plasmon_eV": 13.8, "interband_onset_eV": null, "reflectance_percent": {"450 nm": 60, "550 nm": 63, "633 nm": 66, "650 nm": 66}, "permittivity_at_633_nm": {"ε1": -9.6, "ε2": 20}, "interband_ε2": {"0.5 eV": 87, "0.75 eV": 69, "1 eV": 46, "1.25 eV": 33, "1.5 eV": 27, "2 eV": 19, "3 eV": 11, "5 eV": 5.6}, "plasmonic_quality_−ε1/ε2_at_633_nm": 0.47, "colour_CIELAB": {"L*": 84, "a*": 1, "b*": 3, "C*": 3}, "sunlight_absorbed_by_an_opaque_piece_percent": 33, "daylight_through_a_10_nm_film_percent": 24, "width_of_hyperbolic_range_eV": 0.0, "absorption_of_a_small_sphere_in_water_um2_per_um3": {"400 to 700 nm": 17, "700 to 1350 nm": 4.0}, "mean_interband_ε2_from_800_to_2500_nm": 50}, "ground_state": {"method": "r²SCAN", "program": "dft", "energy_above_hull_meV_per_atom": 83, "magnetic_order": "none"}, "notes_on_the_results": {"notes": ["The free electrons' plasma energy is 4.50 eV (5.6 along a, 3.7 along b and 4.0 along c). The plasmon is given for light polarised along a, where the crystal conducts best. With the transitions between bands, the lowest plasmon lies at 13.80 eV, where that polarisation's ε₁ rises through zero and ε₂, with the free electrons' part, is 0.63.", "For light polarised along a, the ε₂ of the transitions between bands is already over 1 at 0.3 eV, the lowest energy that is looked at, so no onset is given. A clear window, in which it stays under 1 just above the plasmon, is looked for only where the plasmon lies under 5 eV.", "At 633 nm, by axis, ε is −15 + 15i along a, −0.73 + 24i along b and −13 + 22i along c. Depending on the polarisation, it reflects 72% along a, 57% along b and 69% along c, a contrast of 15 points.", "The absorption of a small sphere of it in water has no strong, clear peak between 0.5 and 5 eV, but rises to 91 μm² per μm³ by 5 eV. The sphere's plasmon needs ε₁ near −3.5 and a small ε₂.", "The remaining notes are on the crystal's structure and ground state.", "Another structure of this formula, one built by analogy with a form of SrIrIn₄, in space group Pmma, lies 45 meV per atom below the crystal."]}, "run_times": {"this_property": ["r²SCAN single point with independent-particle optics (12 atoms, 320 k-points, 80-point k-mesh for the optics, 170 bands, k·p interpolation between the k-points): 3.0 min on 4 vCPUs (Intel Xeon)."]}}